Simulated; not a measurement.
{"formula": "BaCa2CuF8", "space_group": "P-1", "property": "relaxed structure and formation energy", "method": {"name": "r²SCAN", "program": "dft", "known_error": "On oxides and halides in our tests, it missed measured formation enthalpies by 0.07 eV per atom and volumes by 1% on average. Its competing phases and elements may have used one too. Put on one zero, their energies agreed within 0.13 meV per atom in nine of ten, but about one magnetic run in fifty ended in another state."}, "notes": ["A learned potential took the relaxation's first steps, and DFT finished it. No distortion of lower symmetry was looked for, except any that an order of spins or orbitals brings, so the crystal may be unstable against one.", "The hull is built from a list of measured and predicted phases of these elements, in the same method. Most of those were relaxed by a learned potential and then loosely by DFT, which in a few left the potential's cell as it was.", "In our tests the cohesive energies of 22 transition metals missed by 0.4 eV per atom on average, and a compound carries its elements' errors in proportion.", "A label such as F1 counts that element's sites, in the structure's order.", "The formation energy is relative to bcc Ba, fcc Ca, fcc Cu and F₂ molecules.", "Our list of phases has no other structure of this formula, so none was compared.", "Its gap is called direct or indirect in the zone of the magnetic cell, which is twice as large as the crystal's primitive cell and folds its bands.", "r²SCAN can choose the wrong magnetic order, or give one to a crystal that really has none."], "caution": "Some of these results are doubtful; see the notes after them.", "structure": {"cell": {"a": 4.295, "b": 5.476, "c": 7.674, "alpha": 89.59, "beta": 84.71, "gamma": 87.11}, "sites": [["Ba", "1a", 0, 0, 0], ["Ca", "2i", 0.4427, 0.4996, 0.2602], ["Cu", "1b", 0, 0, 0.5], ["F", "2i", 0.0619, 0.3654, 0.7635], ["F", "2i", 0.2031, 0.1282, 0.299], ["F", "2i", 0.3199, 0.7382, 0.5092], ["F", "2i", 0.4967, 0.7302, 0.9991]], "relaxed_in": "r²SCAN", "before_relaxation": {"source": "a calculated one from the Alexandria database", "space_group": "P-1", "cell": {"a": 4.315, "b": 5.62, "c": 7.818, "alpha": 88.44, "beta": 85.34, "gamma": 87.17}, "sites": [["Ba", "1a", 0, 0, 0], ["Ca", "2i", 0.4416, 0.4979, 0.259], ["Cu", "1b", 0, 0, 0.5], ["F", "2i", 0.063, 0.367, 0.7673], ["F", "2i", 0.1881, 0.1349, 0.298], ["F", "2i", 0.3241, 0.7384, 0.5024], ["F", "2i", 0.4939, 0.7291, 0.994]]}}, "values": {"formation_energy_eV_per_atom": -3.557, "energy_above_hull_meV_per_atom": 87, "cohesive_energy_eV_per_atom": 4.98, "band_gap_eV": 2.56, "gap_is_direct": true, "least_direct_gap_eV": 2.56, "density_g_per_cm3": 4.01, "volume_Å3_per_atom": 14.96, "magnetic_order": "antiferromagnetic", "kind_of_order_is_decided_in_this_method": true, "net_moment_μB_per_formula_unit": 0.0, "dimensions_of_bonding": 3, "is_polar": false, "nearest_neighbours_Å": {"Cu–F": 1.85, "Ca–F": 2.28, "Ba–F": 2.53}, "neighbours": {"Ba": "8 F at 2.53 to 2.70 Å", "Ca": "7 F at 2.28 to 2.46 Å", "Cu": "4 F (2 at 1.85 and 2 at 1.94 Å) [CuF₄ square]", "F1": "2 Ca at 2.28 Å (141° apart) and 1 Ba at 2.70 Å", "F2": "1 Cu at 1.85 Å, 1 Ca at 2.33 Å and 1 Ba at 2.64 Å", "F3": "1 Cu at 1.94 Å and 2 Ca at 2.33 and 2.46 Å", "F4": "2 Ca at 2.35 and 2.36 Å and 2 Ba at 2.53 and 2.68 Å"}, "shortest_distances_of_other_pairs_Å": {"Ca–Cu": 3.66, "Ca–Ca": 3.76, "Ba–Cu": 3.84, "Ba–Ca": 3.9}, "lowest_mixture_of_other_formulas": [{"formula": "CaF2", "space_group": "Fm-3m", "share_of_atoms": 0.375, "formation_energy_eV_per_atom": -4.245, "structure_is_from": "the Materials Project"}, {"formula": "Ba2CuF6", "space_group": "Cmce", "share_of_atoms": 0.375, "formation_energy_eV_per_atom": -3.434, "structure_is_from": "the Materials Project"}, {"formula": "CaCuF4", "space_group": "I4/mcm", "share_of_atoms": 0.25, "formation_energy_eV_per_atom": -3.06, "structure_is_from": "the Materials Project"}], "energy_above_that_mixture_meV_per_atom": 87}, "notes_on_the_results": {"notes": ["The lowest orders that were compared lie within 1 meV per magnetic atom of each other, so in this method the crystal would order only below about 10 K, if at all, unless other pairs of spins couple more strongly.", "Through its 8 F, Ba shares edges with 2 Ba and 6 Ca, and corners with 2 Ca and 2 Cu. Through its 7 F, Ca shares edges with 3 Ba and 2 Ca, and corners with 1 Ba, 2 Ca and 3 Cu. Through its 4 F, Cu shares corners with 2 Ba and 6 Ca.", "Without a U, the gap in r²SCAN of a compound with moments on an open d shell can be several times too narrow."]}, "run_times": {"relaxation_and_ground_state": ["The learned potential PET-MAD, first guess at the structure, which DFT may not use (12 atoms): 13 s on 4 vCPUs (AMD EPYC).", "r²SCAN single point, 3 runs (12 atoms, 60 k-points): from 8 s (light settings) to 21 s (spin-polarised) on 4 vCPUs (AMD EPYC), summing to 46 s.", "r²SCAN single point, 15 runs (spin-polarised): from 7 s (12 atoms, 72 k-points, light settings) to 34 s (24 atoms, 112 k-points) on 16 vCPUs (AMD EPYC), summing to 3.0 min.", "r²SCAN relaxation (12 atoms, 60 k-points, spin-polarised, 4 steps): 11 s on 16 vCPUs (AMD EPYC).", "r²SCAN single point with band energies, 2 runs (24 atoms, 112 k-points, spin-polarised): 38 s (bands at 45 k-points) and 51 s (bands at 108 k-points) on 16 vCPUs (AMD EPYC).", "Together these used 79 vCPU-minutes."]}}